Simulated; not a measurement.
{"material": "amorphous Ga₀.₉Si₀.₁O₁.₅₅ on 4H-SiC", "family": "amorphous insulators on GaN and silicon carbide", "design": {"channel": "4H-SiC", "host": "Ga", "guest": "Si", "share": 0.1, "nitrogen": 0}, "what": "one cell of amorphous Ga₀.₉Si₀.₁O₁.₅₅", "formula": "Ga44O76Si5", "method": "Quenched from the melt with the learned potential PET-MAD, which also gave the vibrations, and relaxed with its cell in r²SCAN (our DFT code). The gap with vibrations is from one snapshot, so its difference from the gap at rest is noisy. A gap is at Γ. It passes over one filled level for every 20 anions, and up to as many empty ones that are spread over fewer than ten atoms. The optical permittivity is from r²SCAN in VASP.", "check_against_measurements": {"summary": "Barriers for holes were compared with 18 photoemission values from three groups, mostly of simple oxides on GaN. A change of insulator within one group's values was 0.63 eV off, against 1.03 eV for predicting no change, but among the metal oxides alone it was hardly better than predicting no change. Barriers for electrons failed the same check (1.6 eV off, no better than no change), and oxynitrides, the interface's own dipole and the other properties are unchecked.", "properties": {"barrier for holes": {"bar": "missed, with an error in a change of 0.63 eV, where 0.5 was allowed and predicting no change gives 1.03", "least_change_taken_as_resolved": "0.65 eV"}}, "failed": {"barrier for electrons": "an error in a change of 1.63 eV, against a bar of 0.50 and 1.60 for predicting no change"}}, "known_limit": "Against 12 measured cases on GaN and SiC, ten of this method's conduction edges were within about 0.8 eV, as often high as low. MgO's was about 3 eV too low, and that of an oxide of Al and Ti 1.5 eV too high. So a change in the barrier for electrons between insulators was no better than predicting none.", "caveats": ["By our own rule, a cell is partly crystallised if its cations' strongest Bragg peak is over half a perfect crystal's. Glassy ones have 0.15 to 0.4 of it, and some lie between.", "The hybrid's gaps of these glasses can miss those of real films by about 2 eV either way. Silica's is 9.9 eV against a measured 8.9 (Afanas'ev and Stesmans, 2000), and MgO's barriers on GaN are 2.3 eV for holes and 0.1 for electrons, against a measured 1.2 and 2.8 (Supardan and colleagues, 2019)."], "quench_ps": 14.7, "partly_crystallised": false, "density_g_cm3": 4.527, "optical_permittivity_zz": 3.149, "gap_ev": {"r2scan": 2.743, "hse06": 3.905, "dielectric_dependent_pbe0": 5.328, "dielectric_dependent_pbe0_with_vibrations": 5.081}, "cations": {"Ga": {"anions_around": 4.386, "median_bond_angstrom": 1.882}, "Si": {"anions_around": 4.0, "median_bond_angstrom": 1.612}}, "largest_force_left_ev_angstrom": 0.032, "structure_from_learned_potential": {"lattice_angstrom": [[11.794, 0.0, 0.0], [0.0, 11.794, 0.0], [0.0, 0.0, 11.794]], "sites_fractional": [["Ga", 0.4184, 0.3752, 0.1257], ["O", 0.2016, 0.6596, 0.0951], ["O", 0.7738, 0.1097, 0.7775], ["O", 0.2826, 0.0332, 0.8129], ["Ga", 0.6226, 0.2551, 0.072], ["O", 0.2114, 0.699, 0.4222], ["O", 0.0941, 0.133, 0.535], ["Ga", 0.579, 0.3572, 0.7885], ["O", 0.7333, 0.5425, 0.2039], ["Si", 0.6492, 0.3045, 0.5285], ["Ga", 0.289, 0.0182, 0.9868], ["O", 0.0852, 0.3897, 0.4277], ["O", 0.3261, 0.462, 0.6774], ["Ga", 0.4134, 0.5843, 0.3959], ["O", 0.1275, 0.6106, 0.6155], ["Ga", 0.376, 0.9988, 0.6969], ["O", 0.6419, 0.2481, 0.9036], ["O", 0.318, 0.0285, 0.1561], ["O", 0.5756, 0.4041, 0.0829], ["O", 0.7765, 0.8247, 0.4354], ["O", 0.1788, 0.9128, 0.9787], ["Ga", 0.4969, 0.7444, 0.6824], ["O", 0.691, 0.3564, 0.6524], ["Si", 0.673, 0.8607, 0.5256], ["O", 0.5289, 0.5235, 0.312], ["Ga", 0.6718, 0.5812, 0.3374], ["O", 0.5305, 0.3571, 0.4878], ["O", 0.9781, 0.9566, 0.3938], ["Ga", 0.6763, 0.9609, 0.1275], ["O", 0.7216, 0.9527, 0.6103], ["Ga", 0.5543, 0.513, 0.9732], ["Ga", 0.0789, 0.7234, 0.5043], ["O", 0.6679, 0.8997, 0.9842], ["Ga", 0.2424, 0.1236, 0.487], ["Ga", 0.9372, 0.9465, 0.079], ["O", 0.7574, 0.3057, 0.1764], ["Ga", 0.0135, 0.2621, 0.4857], ["Ga", 0.4364, 0.285, 0.3899], ["O", 0.3798, 0.6817, 0.2699], ["O", 0.4708, 0.6126, 0.7525], ["Ga", 0.0358, 0.982, 0.5368], ["Ga", 0.8041, 0.2348, 0.3119], ["Ga", 0.8494, 0.3761, 0.6888], ["O", 0.1492, 0.8665, 0.5397], ["O", 0.9863, 0.797, 0.0706], ["Ga", 0.0015, 0.6294, 0.7137], ["O", 0.7469, 0.5745, 0.4669], ["Ga", 0.2724, 0.5493, 0.0182], ["O", 0.1871, 0.0622, 0.3477], ["Ga", 0.9321, 0.7708, 0.9211], ["O", 0.6007, 0.726, 0.2798], ["O", 0.8427, 0.4632, 0.0307], ["O", 0.2768, 0.3973, 0.0532], ["O", 0.3645, 0.8852, 0.3785], ["Si", 0.3779, 0.5238, 0.7926], ["O", 0.8409, 0.3203, 0.834], ["Ga", 0.6561, 0.0729, 0.6767], ["O", 0.2136, 0.2543, 0.7117], ["Ga", 0.0735, 0.1386, 0.2639], ["O", 0.9794, 0.647, 0.3939], ["O", 0.8181, 0.9281, 0.1857], ["O", 0.6135, 0.7529, 0.5791], ["Ga", 0.2184, 0.6744, 0.2617], ["O", 0.9155, 0.2839, 0.5949], ["Ga", 0.1841, 0.1567, 0.8219], ["O", 0.7455, 0.0829, 0.3441], ["Ga", 0.4687, 0.0784, 0.1461], ["Ga", 0.8372, 0.9511, 0.3449], ["O", 0.012, 0.0779, 0.1253], ["O", 0.2768, 0.5736, 0.8679], ["O", 0.4608, 0.2273, 0.0942], ["O", 0.6305, 0.162, 0.5473], ["O", 0.0286, 0.126, 0.8534], ["O", 0.453, 0.4336, 0.8697], ["O", 0.4911, 0.1502, 0.3301], ["O", 0.155, 0.5253, 0.2649], ["O", 0.583, 0.9275, 0.4395], ["O", 0.3911, 0.6659, 0.5331], ["O", 0.3043, 0.482, 0.4396], ["O", 0.5405, 0.9392, 0.2061], ["O", 0.8305, 0.1539, 0.986], ["Si", 0.7729, 0.2106, 0.8762], ["Ga", 0.5098, 0.6321, 0.18], ["O", 0.3095, 0.2667, 0.4874], ["Ga", 0.849, 0.6831, 0.4791], ["Ga", 0.9256, 0.0237, 0.793], ["Ga", 0.6606, 0.7486, 0.9329], ["O", 0.9576, 0.9606, 0.6638], ["O", 0.8925, 0.5167, 0.7489], ["O", 0.5865, 0.6568, 0.0332], ["Ga", 0.5449, 0.9477, 0.8891], ["Ga", 0.6018, 0.0818, 0.4087], ["O", 0.38, 0.8461, 0.6508], ["O", 0.5634, 0.8053, 0.8214], ["O", 0.4832, 0.2694, 0.7058], ["O", 0.4467, 0.003, 0.99], ["O", 0.7384, 0.3138, 0.4262], ["O", 0.7996, 0.6835, 0.9065], ["O", 0.6329, 0.1073, 0.1167], ["O", 0.9161, 0.4271, 0.2508], ["O", 0.9019, 0.929, 0.9197], ["Ga", 0.2649, 0.5604, 0.5671], ["Ga", 0.1787, 0.283, 0.0744], ["O", 0.3665, 0.3606, 0.2738], ["O", 0.5282, 0.0277, 0.7534], ["Ga", 0.3028, 0.8148, 0.5097], ["O", 0.941, 0.7216, 0.5979], ["Ga", 0.2185, 0.3906, 0.3307], ["O", 0.1738, 0.8274, 0.2261], ["Ga", 0.3446, 0.3005, 0.6492], ["Ga", 0.0148, 0.5052, 0.3347], ["Ga", 0.1454, 0.8011, 0.0702], ["Ga", 0.2615, 0.9464, 0.2732], ["O", 0.2231, 0.1653, 0.978], ["O", 0.354, 0.051, 0.5567], ["O", 0.9535, 0.1988, 0.3477], ["O", 0.0365, 0.6958, 0.8441], ["O", 0.0387, 0.3163, 0.0267], ["Ga", 0.9825, 0.1827, 0.9958], ["O", 0.4195, 0.5427, 0.084], ["Si", 0.8128, 0.4401, 0.1611], ["O", 0.6613, 0.4845, 0.857], ["Ga", 0.8124, 0.5159, 0.8912], ["Ga", 0.505, 0.8425, 0.3214], ["O", 0.1633, 0.2643, 0.2317]]}, "structure_after_r2scan": {"lattice_angstrom": [[12.072, -0.171, -0.084], [-0.171, 11.764, 0.036], [-0.084, 0.036, 11.429]], "sites_fractional": [["Ga", 0.419, 0.3753, 0.1181], ["O", 0.2191, 0.672, 0.1003], ["O", 0.7701, 0.1097, 0.7751], ["O", 0.2756, 0.0188, 0.8166], ["Ga", 0.6209, 0.2632, 0.0721], ["O", 0.232, 0.705, 0.4486], ["O", 0.0779, 0.1416, 0.5297], ["Ga", 0.5787, 0.3551, 0.7889], ["O", 0.7428, 0.5513, 0.1974], ["Si", 0.6436, 0.2995, 0.5232], ["Ga", 0.2879, 0.0167, 0.9912], ["O", 0.0902, 0.3965, 0.428], ["O", 0.3221, 0.457, 0.6775], ["Ga", 0.4354, 0.5659, 0.4076], ["O", 0.1327, 0.6065, 0.6234], ["Ga", 0.3747, 0.9901, 0.7051], ["O", 0.6456, 0.2481, 0.9032], ["O", 0.3205, 0.0383, 0.1584], ["O", 0.5728, 0.4115, 0.0803], ["O", 0.7839, 0.8286, 0.4413], ["O", 0.1688, 0.9204, 0.9965], ["Ga", 0.4934, 0.7281, 0.6734], ["O", 0.6873, 0.3529, 0.6494], ["Si", 0.6752, 0.8532, 0.5292], ["O", 0.5413, 0.522, 0.3083], ["Ga", 0.6808, 0.5909, 0.3318], ["O", 0.5285, 0.353, 0.4811], ["O", 0.9759, 0.9789, 0.3714], ["Ga", 0.6733, 0.9666, 0.128], ["O", 0.715, 0.9462, 0.6213], ["Ga", 0.5493, 0.5205, 0.9648], ["Ga", 0.0877, 0.7223, 0.512], ["O", 0.6646, 0.9052, 0.9812], ["Ga", 0.2277, 0.1333, 0.5122], ["Ga", 0.9353, 0.9452, 0.0788], ["O", 0.758, 0.3146, 0.1704], ["Ga", 0.0062, 0.2736, 0.4791], ["Ga", 0.4355, 0.2743, 0.3816], ["O", 0.3967, 0.6853, 0.2837], ["O", 0.458, 0.6167, 0.7804], ["Ga", 0.0278, 0.9874, 0.525], ["Ga", 0.7997, 0.2348, 0.3066], ["Ga", 0.8417, 0.3807, 0.6841], ["O", 0.1355, 0.8746, 0.5332], ["O", 0.9836, 0.7956, 0.0783], ["Ga", 0.0087, 0.6227, 0.7202], ["O", 0.7592, 0.5773, 0.4636], ["Ga", 0.2691, 0.5502, 0.0267], ["O", 0.1846, 0.0635, 0.3578], ["Ga", 0.9313, 0.768, 0.923], ["O", 0.6084, 0.7298, 0.2767], ["O", 0.8511, 0.4707, 0.0243], ["O", 0.2735, 0.3971, 0.0614], ["O", 0.3671, 0.8935, 0.3754], ["Si", 0.3696, 0.5151, 0.8], ["O", 0.84, 0.3211, 0.8324], ["Ga", 0.6503, 0.0688, 0.6765], ["O", 0.2296, 0.2171, 0.6871], ["Ga", 0.0636, 0.1285, 0.276], ["O", 0.9914, 0.6537, 0.3944], ["O", 0.8127, 0.9266, 0.1798], ["O", 0.619, 0.7405, 0.5796], ["Ga", 0.2379, 0.6811, 0.2759], ["O", 0.912, 0.2947, 0.5901], ["Ga", 0.1815, 0.1438, 0.8175], ["O", 0.7434, 0.0804, 0.3412], ["Ga", 0.4716, 0.0805, 0.1491], ["Ga", 0.8328, 0.9521, 0.3405], ["O", 0.0097, 0.0772, 0.1253], ["O", 0.2636, 0.5533, 0.8701], ["O", 0.4637, 0.2286, 0.0888], ["O", 0.6232, 0.1562, 0.5425], ["O", 0.0273, 0.1222, 0.8458], ["O", 0.4491, 0.4243, 0.8717], ["O", 0.4918, 0.1426, 0.3236], ["O", 0.1646, 0.5348, 0.2673], ["O", 0.5843, 0.9175, 0.4416], ["O", 0.4189, 0.6373, 0.5485], ["O", 0.3072, 0.4823, 0.4376], ["O", 0.5422, 0.9411, 0.2109], ["O", 0.8331, 0.1522, 0.9864], ["Si", 0.7729, 0.2108, 0.8763], ["Ga", 0.5147, 0.6325, 0.1785], ["O", 0.3183, 0.2586, 0.4862], ["Ga", 0.861, 0.6861, 0.4807], ["Ga", 0.9166, 0.0238, 0.7851], ["Ga", 0.6622, 0.7544, 0.9266], ["O", 0.9424, 0.965, 0.6487], ["O", 0.8864, 0.5217, 0.7442], ["O", 0.5888, 0.6606, 0.0298], ["Ga", 0.5389, 0.9416, 0.8895], ["Ga", 0.6013, 0.0706, 0.3997], ["O", 0.3813, 0.8377, 0.6511], ["O", 0.5652, 0.8063, 0.812], ["O", 0.484, 0.2667, 0.7039], ["O", 0.4425, 0.995, 0.9913], ["O", 0.7313, 0.3114, 0.4201], ["O", 0.7961, 0.6886, 0.9017], ["O", 0.6329, 0.1134, 0.1184], ["O", 0.9209, 0.4373, 0.2493], ["O", 0.9007, 0.9251, 0.9152], ["Ga", 0.2707, 0.5715, 0.5633], ["Ga", 0.1782, 0.2774, 0.0766], ["O", 0.3673, 0.3589, 0.2704], ["O", 0.5215, 0.0302, 0.7534], ["Ga", 0.2924, 0.8586, 0.5148], ["O", 0.9515, 0.721, 0.6046], ["Ga", 0.2212, 0.3914, 0.3272], ["O", 0.1776, 0.8267, 0.2429], ["Ga", 0.3517, 0.304, 0.645], ["Ga", 0.025, 0.5125, 0.3318], ["Ga", 0.1395, 0.8002, 0.0829], ["Ga", 0.2609, 0.9576, 0.2769], ["O", 0.2263, 0.1662, 0.9734], ["O", 0.3178, 0.0214, 0.5602], ["O", 0.9462, 0.2094, 0.34], ["O", 0.0363, 0.6901, 0.8568], ["O", 0.0456, 0.3151, 0.0179], ["Ga", 0.9824, 0.1821, 0.9925], ["O", 0.4184, 0.5472, 0.0817], ["Si", 0.8185, 0.4487, 0.1579], ["O", 0.6573, 0.4866, 0.8513], ["Ga", 0.8057, 0.5238, 0.8861], ["Ga", 0.4984, 0.8323, 0.3203], ["O", 0.1579, 0.2605, 0.2381]]}, "run_times": ["r²SCAN and HSE06 on the channel's crystal in our DFT code (8 atoms): 8 s on 16 vCPUs (Intel Xeon).", "melt, quench and vibrations of the glass with PET-MAD, 6 runs (125 atoms): 2,671 to 3,158 s each on 4 vCPUs (AMD EPYC).", "r²SCAN relaxation of the glass in our DFT code, 6 runs (125 atoms): 157 to 601 s each on 16 vCPUs (AMD EPYC, Intel Xeon).", "levels of the glass in our DFT code, once with HSE06 and twice with dielectric-dependent PBE0, 6 runs (125 atoms): 372 to 672 s each on 16 vCPUs (AMD EPYC).", "melt and quench of the insulator on the channel with PET-MAD, 10 runs (292 atoms): 791 to 5,777 s each on 16 vCPUs (AMD EPYC, Intel Xeon).", "r²SCAN relaxation of the stack in our DFT code, 10 runs (388 atoms): 163 to 509 s each on 16 vCPUs (AMD EPYC, Intel Xeon)."]}